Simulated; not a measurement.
{"formula": "MgMoO4", "space_group": "C2/m", "property": "Raman spectrum", "method": {"name": "harmonic modes at Γ, from force constants, Born charges and Raman tensors by perturbation theory in r²SCAN, with Placzek's formula for a powder's areas at 532 nm and 300 K, off resonance", "program": "The DFT code, with our own scripts for the modes, their symmetries and their areas", "known_error": "In our tests on 40 insulators, half of 110 measured Raman lines were met within 1.4%, and nine in ten within 7%; the line of largest area was the one that is measured strongest in 8 of 10 crystals (whose spectra we took from memory), and no efficiency was set against a measured one."}, "notes": ["Strongest means of largest area. Widths aren't calculated, and a narrow line may stand taller.", "Only a few kinds of bond are examined in naming a mode's motion, so it may also stretch others.", "The remaining notes are on the crystal's structure and ground state.", "In a wide-gap oxide of Ti, V, Nb, Ta, Mo or W, the gap in r²SCAN is typically 0 to 15% below the measured edge of absorption, by our tests."], "caution": "Some of these results are doubtful; see the notes after them.", "structure": {"cell": {"a": 10.289, "b": 9.276, "c": 7.042, "beta": 107.12}, "sites": [["Mg", "4g", 0, 0.1793, 0], ["Mg", "4i", 0.201, 0, 0.3579], ["Mo", "4h", 0, 0.2496, 0.5], ["Mo", "4i", 0.2697, 0, 0.905], ["O", "4i", 0.1407, 0, 0.0392], ["O", "4i", 0.1995, 0, 0.6453], ["O", "8j", 0.0417, 0.1527, 0.3037], ["O", "8j", 0.1343, 0.3441, 0.0282], ["O", "8j", 0.1419, 0.3555, 0.6084]], "relaxed_in": "r²SCAN", "starting_structure": "a measured one from the Crystallography Open Database"}, "values": {"lines_allowed_by_symmetry": 36, "strongest_line_cm-1": 990, "strongest_line_percent_of_area": 16, "strongest_line_efficiency_1e-9_per_cm_per_sr": 89, "total_efficiency_1e-9_per_cm_per_sr": 540, "lines": [{"frequency_cm-1": 41, "symmetry": "Bg", "area_percent_of_strongest": null, "kinetic_energy_and_motion": "O 72%, Mo 17%; turns MoO₄ groups"}, {"frequency_cm-1": 69, "symmetry": "Bg", "area_percent_of_strongest": 5, "kinetic_energy_and_motion": "O 56%, Mo 41%; shifts MoO₄ groups"}, {"frequency_cm-1": 91, "symmetry": "Ag", "area_percent_of_strongest": 4, "kinetic_energy_and_motion": "Mo 56%, O 39%; shifts MoO₄ groups"}, {"frequency_cm-1": 92, "symmetry": "Bg", "area_percent_of_strongest": 1, "kinetic_energy_and_motion": "O 60%, Mo 35%; shifts MoO₄ groups"}, {"frequency_cm-1": 108, "symmetry": "Bg", "area_percent_of_strongest": 2, "kinetic_energy_and_motion": "O 58%, Mo 38%; shifts MoO₄ groups"}, {"frequency_cm-1": 124, "symmetry": "Bg", "area_percent_of_strongest": 5, "kinetic_energy_and_motion": "O 64%, Mo 30%; turns MoO₄ groups"}, {"frequency_cm-1": 128, "symmetry": "Ag", "area_percent_of_strongest": "<1", "kinetic_energy_and_motion": "Mo 58%, O 28%; shifts MoO₄ groups"}, {"frequency_cm-1": 159, "symmetry": "Ag", "area_percent_of_strongest": 12, "kinetic_energy_and_motion": "Mo 58%, O 37%; shifts MoO₄ groups"}, {"frequency_cm-1": 164, "symmetry": "Bg", "area_percent_of_strongest": 3, "kinetic_energy_and_motion": "O 70%, Mg 24%; turns MoO₄ groups"}, {"frequency_cm-1": 184, "symmetry": "Ag", "area_percent_of_strongest": 6, "kinetic_energy_and_motion": "O 81%; turns MoO₄ groups"}, {"frequency_cm-1": 207, "symmetry": "Bg", "area_percent_of_strongest": 3, "kinetic_energy_and_motion": "O 67%, Mg 17%, Mo 16%; turns MoO₄ groups"}, {"frequency_cm-1": 210, "symmetry": "Ag", "area_percent_of_strongest": 3, "kinetic_energy_and_motion": "O 69%, Mg 20%; turns MoO₄ groups"}, {"frequency_cm-1": 279, "symmetry": "Ag", "area_percent_of_strongest": 25, "kinetic_energy_and_motion": "O 74%; bends MoO₄ groups"}, {"frequency_cm-1": 282, "symmetry": "Bg", "area_percent_of_strongest": 5, "kinetic_energy_and_motion": "O 74%, Mg 19%; bends MoO₄ groups"}, {"frequency_cm-1": 302, "symmetry": "Bg", "area_percent_of_strongest": 4, "kinetic_energy_and_motion": "Mg 62%, O 22%, Mo 15%; stretches Mg–O"}, {"frequency_cm-1": 314, "symmetry": "Bg", "area_percent_of_strongest": 4, "kinetic_energy_and_motion": "Mg 56%, O 39%; stretches Mg–O"}, {"frequency_cm-1": 314, "symmetry": "Ag", "area_percent_of_strongest": 5, "kinetic_energy_and_motion": "Mg 60%, O 27%; stretches Mg–O"}, {"frequency_cm-1": 328, "symmetry": "Bg", "area_percent_of_strongest": 27, "kinetic_energy_and_motion": "O 48%, Mg 40%"}, {"frequency_cm-1": 339, "symmetry": "Ag", "area_percent_of_strongest": 48, "kinetic_energy_and_motion": "O 96%; bends MoO₄ groups"}, {"frequency_cm-1": 342, "symmetry": "Ag", "area_percent_of_strongest": 16, "kinetic_energy_and_motion": "Mg 60%, O 36%; stretches Mg–O"}, {"frequency_cm-1": 348, "symmetry": "Ag", "area_percent_of_strongest": 16, "kinetic_energy_and_motion": "Mg 68%, O 28%; stretches Mg–O"}, {"frequency_cm-1": 358, "symmetry": "Ag", "area_percent_of_strongest": 12, "kinetic_energy_and_motion": "O 65%, Mg 29%; bends MoO₄ groups"}, {"frequency_cm-1": 359, "symmetry": "Bg", "area_percent_of_strongest": 11, "kinetic_energy_and_motion": "O 77%, Mg 16%; bends MoO₄ groups"}, {"frequency_cm-1": 376, "symmetry": "Ag", "area_percent_of_strongest": 36, "kinetic_energy_and_motion": "O 92%; bends MoO₄ groups"}, {"frequency_cm-1": 377, "symmetry": "Bg", "area_percent_of_strongest": 23, "kinetic_energy_and_motion": "O 75%, Mg 18%; bends MoO₄ groups"}, {"frequency_cm-1": 392, "symmetry": "Ag", "area_percent_of_strongest": 17, "kinetic_energy_and_motion": "O 94%; bends MoO₄ groups"}, {"frequency_cm-1": 409, "symmetry": "Bg", "area_percent_of_strongest": 7, "kinetic_energy_and_motion": "O 78%, Mg 18%; bends MoO₄ groups"}, {"frequency_cm-1": 431, "symmetry": "Ag", "area_percent_of_strongest": 11, "kinetic_energy_and_motion": "O 90%; bends MoO₄ groups"}, {"frequency_cm-1": 766, "symmetry": "Ag", "area_percent_of_strongest": 2, "kinetic_energy_and_motion": "O 83%, Mo 16%; stretches Mo–O antisymmetrically"}, {"frequency_cm-1": 781, "symmetry": "Bg", "area_percent_of_strongest": 1, "kinetic_energy_and_motion": "O 78%, Mo 21%; stretches Mo–O antisymmetrically"}, {"frequency_cm-1": 861, "symmetry": "Ag", "area_percent_of_strongest": 55, "kinetic_energy_and_motion": "O 86%; stretches Mo–O antisymmetrically"}, {"frequency_cm-1": 882, "symmetry": "Bg", "area_percent_of_strongest": 5, "kinetic_energy_and_motion": "O 80%, Mo 20%; stretches Mo–O antisymmetrically"}, {"frequency_cm-1": 913, "symmetry": "Ag", "area_percent_of_strongest": 19, "kinetic_energy_and_motion": "O 84%, Mo 16%; stretches Mo–O antisymmetrically"}, {"frequency_cm-1": 921, "symmetry": "Bg", "area_percent_of_strongest": 20, "kinetic_energy_and_motion": "O 79%, Mo 20%; stretches Mo–O antisymmetrically"}, {"frequency_cm-1": 974, "symmetry": "Ag", "area_percent_of_strongest": 100, "kinetic_energy_and_motion": "O 96%; stretches Mo–O"}, {"frequency_cm-1": 990, "symmetry": "Ag", "area_percent_of_strongest": 100, "kinetic_energy_and_motion": "O 97%; stretches Mo–O"}], "optical_modes_by_where_symmetry_allows_them": {"Raman": "19Ag + 17Bg", "infrared": "14Au + 19Bu"}, "mean_electronic_permittivity": 3.17}, "ground_state": {"method": "r²SCAN", "program": "dft", "energy_above_hull_meV_per_atom": 0, "magnetic_order": "none"}, "notes_on_the_results": {"notes": ["Its lines under 50 cm⁻¹ aren't counted among the strongest, in the shares or in the efficiencies. They lie close to the laser's own line, and their areas go nearly as the inverse square of an unsure frequency. As calculated, and in percent of the strongest line above 50 cm⁻¹, the area is 28 at 41 cm⁻¹.", "The line at 974 cm⁻¹ is 100% as strong as the strongest, so a small error could make them change places.", "In the vibration at 990 cm⁻¹, with the largest move of an atom taken as 0.1 Å, the first-order changes of length include 0.00 to +0.11 Å for Mo–O (1.74 to 1.84 Å long, and changing most at 1.74) and −0.10 to 0.00 Å for Mg–O (2.03 to 2.17 Å long, and changing most at 2.03).", "In its harmonic spectrum, by frozen waves, a mode at Γ or on the zone's boundary is too soft, beside the calculation's noise, to be sure of its frequency or that it's real."]}, "run_times": {"this_property": ["r²SCAN DFPT Γ-point phonons, permittivity and Born charges with their ground state (24 atoms, 36 k-points, further k-points of its own for the field's response): 3.5 min on 4 vCPUs (Intel Xeon Platinum 8375C).", "r²SCAN DFPT Raman tensors and χ⁽²⁾ with their ground state (24 atoms, 3×3×3 k-mesh, further k-points of its own for the field's response): 66 s on 16 vCPUs (AMD EPYC).", "Together these used 32 vCPU-minutes."]}}